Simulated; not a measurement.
{"formula": "La3GeSi", "space_group": "Pmmn", "property": "relaxed structure and formation energy", "method": {"name": "r²SCAN", "program": "dft", "known_error": "On alloys and other crystals with few anions or none in our tests, it missed measured formation enthalpies by 0.05 eV per atom and volumes by 1.5% on average. Its competing phases and elements may have used any of our builds. Put on one zero, their energies agreed within 0.13 meV per atom in nine of ten, but about one magnetic run in fifty ended in another state."}, "notes": ["A learned potential took the relaxation's first steps, and DFT finished it. No distortion of lower symmetry was looked for, except any that an order of spins or orbitals brings, so the crystal may be unstable against one.", "The hull is built from a list of measured and predicted phases of these elements, in the same method. Most of those were relaxed by a learned potential and then loosely by DFT, which in a few left the potential's cell as it was.", "The states at the Fermi level are averaged over about 0.1 eV.", "A label such as La1 counts that element's sites, in the structure's order.", "The formation energy is relative to double hcp La, diamond Ge and diamond Si.", "Our list of phases has no other structure of this formula, so none was compared."], "caution": "Some of these results are doubtful; see the notes after them.", "values": {"formation_energy_eV_per_atom": -0.726, "energy_above_hull_meV_per_atom": 89, "cohesive_energy_eV_per_atom": 4.79, "band_gap_eV": 0.0, "states_at_fermi_level_per_eV_per_atom": 0.7, "unenhanced_sommerfeld_coefficient_mJ_per_K2_per_mol_of_atoms": 1.65, "density_g_per_cm3": 6.03, "volume_Å3_per_atom": 28.51, "magnetic_order": "ferromagnetic", "kind_of_order_is_decided_in_this_method": false, "net_moment_μB_per_formula_unit": 0.93, "dimensions_of_bonding": 3, "is_polar": false, "nearest_neighbours_Å": {"Ge–Si": 2.55, "La–Si": 3.09}, "neighbours": {"La1": "2 Si at 3.09 Å, 2 Ge at 3.11 Å and 8 La (4 at 3.58, 2 at 3.82 and 2 at 3.88 Å)", "La2": "3 Si (2 at 3.23 and 1 at 3.41 Å), 3 Ge (2 at 3.24 and 1 at 3.48 Å) and 9 La at 3.58 to 4.22 Å", "Ge": "1 Si at 2.55 Å and 8 La (2 at 3.11, 4 at 3.24 and 2 at 3.48 Å)", "Si": "1 Ge at 2.55 Å and 8 La (2 at 3.09, 4 at 3.23 and 2 at 3.41 Å)"}, "lowest_mixture_of_other_formulas": [{"formula": "La5Si3", "space_group": "I4/mcm", "share_of_atoms": 0.533, "formation_energy_eV_per_atom": -0.676, "structure_is_from": "the Materials Project"}, {"formula": "La4Ge3", "space_group": "I-43d", "share_of_atoms": 0.467, "formation_energy_eV_per_atom": -0.974, "structure_is_by_analogy": true}], "energy_above_that_mixture_meV_per_atom": 89}, "structure": {"origin_choice": 2, "cell": {"a": 4.59, "b": 9.253, "c": 6.714}, "sites": [["La", "2a", 0.25, 0.25, 0.2512], ["La", "4e", 0.25, 0.0463, 0.7555], ["Ge", "2b", 0.25, 0.75, 0.4369], ["Si", "2b", 0.25, 0.75, 0.0569]], "relaxed_in": "r²SCAN", "before_relaxation": {"source": "a calculated one from the Alexandria database", "space_group": "Pmmn", "origin_choice": 2, "cell": {"a": 4.591, "b": 9.284, "c": 6.685}, "sites": [["La", "2a", 0.25, 0.25, 0.249], ["La", "4e", 0.25, 0.0479, 0.7544], ["Ge", "2b", 0.25, 0.75, 0.4401], ["Si", "2b", 0.25, 0.75, 0.0563]]}}, "notes_on_the_results": {"notes": ["The magnetic order is undecided, since the lowest states are too close to rank with confidence. DFT often gives a metal weak moments that the real one lacks, so this one's may not be real."]}, "run_times": {"relaxation_and_ground_state": ["The learned potential PET-MAD, first guess at the structure, which DFT may not use (10 atoms): 10 s on 4 vCPUs (AMD EPYC).", "r²SCAN single point, 5 runs (10 atoms): from 15 s (144 k-points, light settings) to 86 s (144 k-points, spin-polarised, light settings) on 4 vCPUs, summing to 3.2 min.", "r²SCAN single point, 9 runs (spin-polarised): from 13 s (10 atoms, 180 k-points, light settings) to 49 s (20 atoms, 72 k-points, light settings) on 16 vCPUs (AMD EPYC), summing to 4.0 min.", "r²SCAN relaxation, 2 runs (10 atoms, 140 k-points, 5 steps): 12 s and 29 s (spin-polarised) on 16 vCPUs (AMD EPYC).", "r²SCAN single point with band energies (10 atoms, 320 k-points, bands at 162 k-points, spin-polarised): 38 s on 16 vCPUs (AMD EPYC).", "Together these used 1.7 vCPU-hours."]}}